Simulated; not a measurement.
{"formula": "C28H32Br2CuN8O2", "space_group": "P-1", "property": "refractive index and optical absorption", "method": {"name": "r²SCAN+rVV10 by independent particles, moved to HSE06's gap, without excitons, local fields, phonons or spin–orbit coupling", "program": "dft", "known_error": "We have no test on magnets, and in our tests on 54 other crystals with direct gaps over 1.2 eV, it missed the refractive index measured below the gap by 3% on average."}, "notes": ["In a magnet one shift for all transitions is crude, and those within an ion's own shell, which colour many such crystals, are missing. Local fields would lower the index and the absorption most for light polarised perpendicular to its chains.", "The onsets share the error of HSE06's gap. In our tests on nine magnetic oxides of copper, HSE06's gap was always wider than the measured one, by 1.4 eV on average.", "Coordinates of k are in the reciprocal axes of the conventional cell.", "The remaining notes are on the crystal's structure and ground state.", "Without a U, the gap in r²SCAN+rVV10 of a compound with moments on an open d shell can be several times too narrow.", "r²SCAN+rVV10 can choose the wrong magnetic order, or give one to a crystal that really has none."], "caution": "Some of these results are doubtful; see the notes after them.", "structure": {"cell": {"a": 8.487, "b": 8.713, "c": 10.769, "alpha": 74.49, "beta": 68.17, "gamma": 81.01}, "sites": [["N", "2i", 0.0856, 0.9722, 0.8041], ["N", "2i", 0.1112, 0.7879, 0.0569], ["N", "2i", 0.2682, 0.9024, 0.6182], ["N", "2i", 0.2901, 0.6034, 0.1218], ["H", "2i", 0.0537, 0.3689, 0.9508], ["H", "2i", 0.079, 0.874, 0.2951], ["H", "2i", 0.0906, 0.3761, 0.6442], ["H", "2i", 0.1536, 0.0373, 0.4723], ["H", "2i", 0.1752, 0.396, 0.1328], ["H", "2i", 0.1809, 0.5941, 0.7037], ["H", "2i", 0.2015, 0.345, 0.4037], ["H", "2i", 0.3045, 0.8135, 0.8107], ["H", "2i", 0.2948, 0.1306, 0.0185], ["H", "2i", 0.3227, 0.8503, 0.0932], ["H", "2i", 0.3636, 0.0635, 0.8894], ["H", "2i", 0.4472, 0.4086, 0.1703], ["H", "2i", 0.4716, 0.9023, 0.4361], ["H", "2i", 0.4638, 0.4021, 0.8791], ["H", "2i", 0.5075, 0.7426, 0.2853], ["H", "2i", 0.4992, 0.7734, 0.5855], ["Cu", "1a", 0, 0, 0], ["C", "2i", 0.0346, 0.0481, 0.6942], ["C", "2i", 0.0597, 0.6411, 0.0683], ["C", "2i", 0.1466, 1.0051, 0.5781], ["C", "2i", 0.1701, 0.5248, 0.1095], ["C", "2i", 0.1808, 0.4572, 0.565], ["C", "2i", 0.2266, 0.8847, 0.7542], ["C", "2i", 0.2327, 0.5796, 0.5986], ["C", "2i", 0.2502, 0.7611, 0.0898], ["C", "2i", 0.2438, 0.4391, 0.4304], ["C", "2i", 0.3504, 0.6834, 0.4981], ["C", "2i", 0.3617, 0.5423, 0.3292], ["C", "2i", 0.409, 0.8173, 0.5312], ["C", "2i", 0.4152, 0.6629, 0.3641], ["C", "2i", 0.4222, 0.5321, 0.1811], ["O", "2i", 0.2689, 0.13, 0.9372], ["Br", "2i", 0.3843, 0.1045, 0.1986]], "relaxed_in": "r²SCAN+rVV10", "starting_structure": "a measured one from the Crystallography Open Database"}, "values": {"refractive_index_at_long_wavelengths": 1.69, "electronic_permittivity": 2.87, "refractive_index_at_589_nm": 1.72, "refractive_index_at_589_nm_by_polarisation": {"at 19° from a": 1.68, "at 37° from b": 1.71, "at 21° from c": 1.76}, "birefringence_at_long_wavelengths": 0.074, "birefringence_at_589_nm": 0.081, "abbe_number": 40, "onset_of_direct_absorption_at_1_per_μm_eV": 5.75, "onset_above_band_gap_eV": 1.77, "onset_of_direct_absorption_at_10_per_μm_eV": 6.33, "direct_absorption_at_589_nm_per_μm": 0, "efficiency_of_an_ideal_solar_cell_0.5_μm_thick_by_direct_absorption_percent": 0.0}, "ground_state": {"method": "r²SCAN+rVV10", "program": "dft", "energy_above_hull_meV_per_atom": 187, "magnetic_order": "ferromagnetic", "kind_of_order_is_decided_in_this_method": false}, "notes_on_the_results": {"notes": ["Every transition is moved up by 1.90 eV, which makes the least direct gap 3.98 eV, as in HSE06. That is also its band gap.", "The transition across r²SCAN+rVV10's least direct gap, at the zone-boundary point k = (0.5, 0.5, 0), is forbidden or nearly so: its Kane energy 2|p|²/m is under 0.01 eV. The first transition at that point whose mean Kane energy is 1 eV or more lies 2.58 eV higher.", "Direct absorption that is under 1 per μm, but can still matter in a thick piece, begins at the least direct gap of 3.98 eV.", "Some polarisation reaches 1 per μm at 4.64 eV, but from 4.80 to 5.73 eV none does, and only at 6.07 eV do they all. The first polarisation lies at 19° from c and the last at 10° from a, 78° apart. In between, the strongest absorption falls back to 0.00 per μm, at 5.58 eV.", "Up to 11 eV, the mean ε₂, smoothed by 0.1 eV, has a peak of 5.0 at 7.1 eV.", "A weaker band lies below the main absorption, and the onset at 1 per μm may be either's.", "The remaining notes are on the crystal's structure and ground state.", "The magnetic order is undecided, since the lowest states are too close to rank with confidence. The spins lie 8.5 Å or more apart and hardly couple, so they would be paramagnetic at all but the lowest temperatures."]}, "run_times": {"this_property": ["HSE06 single point with band energies (73 atoms, 12 k-points, bands at 7 k-points, spin-polarised): 2.3 min on 32 vCPUs (AMD EPYC).", "r²SCAN+rVV10 single point with independent-particle optics, 2 runs (73 atoms, 96 k-points, spin-polarised): 3.0 min (1 k-point for the optics, 94 empty bands) and 43 min (174 empty bands, k·p interpolation between the k-points) on 16 vCPUs (AMD EPYC).", "Together these used 14 vCPU-hours."]}}